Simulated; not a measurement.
{"material": "amorphous Nb₆₁Ge₂₅Ga₁₄ oxide", "family": "optical oxide films and glasses", "design": {"base": "Nb", "second": "Ga", "second_percent": 14, "third": "Ge", "third_percent": 25, "fourth": null, "fourth_percent": 0}, "nominal_atomic_percent": {"Ga": 4.33, "Ge": 7.73, "Nb": 18.86, "O": 69.09}, "method": "One cell of this glass, which learned potentials quenched from the melt and DFT then relaxed. One cell's values scatter about the glass's. Springs kept the hot anions from pairing. So fast a quench leaves more disorder than a real glass has, and the composition may really crystallise or unmix. VASP then calculated the cells in r²SCAN+rVV10 at one k-point, without spin. A cell counts as relaxed if no force is over 0.15 eV/Å. A learned potential proposes how the ions follow a strain or a field, and directions in which it slides are pinned. That can leave one cell's modulus a fifth too high. The moduli are Voigt's averages, an upper bound. Neighbours are counted within 1.32 times the cation's usual distance to its three nearest anions, and their means are over the cations. The mean bond length averages each kind of bond's median. The formation energy is from the elements' crystals and molecules, whose runs had their own cutoff and k-meshes, with no correction. The electrons' responses are plain r²SCAN's. The spectrum is of independent electrons on a finer mesh, with the empty bands raised by HSE06's shift. Tauc's line is fitted where α is 30,000 to 200,000 per cm, and no gap is given where it ends well below the cells' lowest transitions. The index is at 633 nm, from ε∞ in a finite field, with that spectrum's dispersion.", "check_against_measurements": {"summary": "Against measurements on dense films and bulk glasses of oxides and oxynitrides, this method's mean error, and its root-mean-square error in a change, were: density 1% low and 5% (45 cases); Young's modulus 18% low and 21% (29 cases); index 1% high and 3% (34 cases); dielectric constant κ 3% low and 37% (76 cases); Tauc gap 13% low and 23% (31 cases, and 1 with no value). Over amorphous materials of all sorts, they were 1% high and 2% for 50 bond lengths, and 1% high and 13% for 53 coordination numbers. No formation energy or thermal conductivity was compared.", "properties": {"density": {"bar": "met", "least_change_taken_as_resolved": "12%"}, "Young's modulus": {"bar": "missed, with an error in a change of 21% (23% among films), against a bar of 11% and 64% for predicting no change", "least_change_taken_as_resolved": "26%"}, "refractive index": {"bar": "missed, with an error in a change of 4.1% among films, against a bar of 3.5% and 19% for predicting no change", "least_change_taken_as_resolved": "7%"}, "dielectric constant κ": {"bar": "missed, with an error in a change of 37% (45% among films), against a bar of 15% and 90% for predicting no change", "least_change_taken_as_resolved": "57%"}, "Tauc gap": {"bar": "missed, with an error in a change of 23%, against a bar of 9% and 39% for predicting no change", "least_change_taken_as_resolved": "26%"}, "mean bond length": {"bar": "missed, with an error in a change of 2.7% among films, against a bar of 2% and 22% for predicting no change", "least_change_taken_as_resolved": "4%"}, "mean coordination number": {"bar": "missed, with an error in a change of 13% (15% among films), against a bar of 10% and 69% for predicting no change", "least_change_taken_as_resolved": "17%"}}}, "atoms_in_the_cell": {"Ga": 5, "Ge": 7, "Nb": 19, "O": 69}, "density_g_per_cm3": 3.963, "youngs_modulus_gpa": 57.786, "mean_coordination": 5.0, "mean_bond_length_angstrom": 1.9, "formation_energy_ev_per_atom": -2.49, "bulk_modulus_gpa": 44.848, "shear_modulus_gpa": 22.48, "failures": [], "structure_from_the_learned_potential": {"cubic_cell_side_angstrom": 11.672, "positions_angstrom": {"Ga": [[3.317, 9.873, 0.412], [3.088, 5.569, 5.363], [0.495, 2.849, 9.601], [7.644, 0.536, 7.459], [5.154, 4.961, 7.793]], "Ge": [[6.136, 2.701, 9.537], [4.177, 9.158, 9.245], [4.806, 5.805, 2.569], [10.095, 6.802, 11.633], [11.427, 9.707, 0.18], [2.734, 8.671, 6.619], [1.492, 7.151, 10.923]], "Nb": [[2.045, 1.481, 0.7], [6.944, 6.372, 4.988], [8.526, 3.119, 6.013], [0.007, 0.365, 3.548], [3.699, 4.528, 11.248], [9.4, 9.874, 9.66], [11.385, 5.111, 5.886], [10.904, 8.767, 6.593], [1.048, 8.825, 3.082], [6.388, 11.324, 10.746], [8.94, 4.389, 9.542], [4.221, 8.947, 3.638], [11.198, 1.079, 6.641], [10.117, 7.066, 3.253], [8.642, 0.784, 3.466], [7.573, 9.529, 5.183], [6.95, 7.493, 8.307], [5.382, 0.404, 1.907], [2.27, 5.4, 8.36]], "O": [[1.303, 5.113, 5.053], [11.146, 8.409, 4.287], [4.085, 5.374, 9.359], [1.922, 4.082, 9.704], [4.797, 3.04, 10.585], [10.597, 3.41, 5.9], [0.009, 6.245, 11.211], [3.733, 5.142, 3.744], [4.638, 7.545, 2.414], [7.138, 1.959, 6.314], [0.03, 10.254, 1.787], [0.091, 7.566, 2.073], [9.342, 9.522, 5.872], [4.865, 5.022, 1.005], [9.421, 6.497, 1.529], [10.829, 10.786, 10.608], [3.796, 9.425, 5.459], [3.692, 8.621, 10.807], [9.976, 0.757, 2.258], [0.583, 4.987, 7.625], [3.877, 1.355, 1.885], [1.053, 8.928, 6.324], [5.171, 10.58, 0.503], [7.545, 7.747, 6.553], [4.976, 10.6, 3.14], [2.688, 3.31, 0.532], [1.244, 8.841, 11.42], [3.385, 4.561, 6.956], [6.393, 5.706, 3.345], [5.284, 10.484, 9.439], [2.926, 9.545, 8.124], [2.419, 7.925, 3.981], [8.488, 7.552, 4.112], [5.574, 5.916, 6.195], [0.999, 1.353, 2.227], [9.351, 1.499, 7.11], [6.969, 10.777, 6.385], [10.52, 3.597, 9.956], [6.792, 1.157, 2.879], [8.697, 11.048, 8.52], [0.977, 10.556, 4.044], [8.018, 4.929, 5.44], [9.082, 6.082, 10.411], [2.682, 6.137, 11.668], [10.07, 0.294, 4.729], [2.883, 6.921, 6.703], [8.887, 4.194, 7.74], [7.966, 8.467, 9.469], [10.697, 6.883, 6.468], [6.684, 1.021, 9.184], [0.421, 1.92, 8.036], [10.475, 8.837, 8.453], [6.879, 5.729, 8.714], [5.153, 7.964, 8.396], [6.297, 1.091, 0.255], [0.619, 1.375, 4.989], [2.557, 11.491, 0.024], [7.988, 10.557, 11.056], [0.829, 1.8, 11.045], [10.518, 5.527, 4.072], [6.05, 8.388, 4.536], [2.806, 9.472, 2.132], [1.782, 7.059, 9.189], [5.798, 3.305, 7.976], [11.306, 11.018, 6.988], [10.062, 8.573, 11.444], [8.722, 2.536, 4.213], [7.59, 3.351, 10.309], [7.971, 10.589, 3.711]]}}, "structure_relaxed_by_dft": {"cubic_cell_side_angstrom": 11.601, "positions_angstrom": {"Ga": [[3.289, 9.818, 0.44], [3.082, 5.605, 5.26], [0.49, 2.911, 9.55], [7.581, 0.53, 7.401], [5.125, 4.916, 7.665]], "Ge": [[6.059, 2.668, 9.45], [4.146, 9.082, 9.214], [4.767, 5.784, 2.469], [10.036, 6.758, 11.558], [11.349, 9.673, 0.231], [2.734, 8.658, 6.598], [1.518, 7.152, 10.842]], "Nb": [[2.011, 1.488, 0.711], [6.912, 6.331, 4.904], [8.521, 3.092, 5.94], [0.011, 0.293, 3.532], [3.635, 4.487, 11.139], [9.326, 9.831, 9.648], [11.302, 5.066, 5.929], [10.827, 8.715, 6.611], [1.076, 8.712, 3.126], [6.367, 11.249, 10.7], [8.848, 4.398, 9.449], [4.241, 8.909, 3.622], [11.159, 1.076, 6.616], [10.062, 6.981, 3.251], [8.597, 0.801, 3.417], [7.527, 9.469, 5.139], [6.9, 7.442, 8.258], [5.341, 0.448, 1.895], [2.291, 5.407, 8.26]], "O": [[1.268, 5.172, 5.067], [11.087, 8.298, 4.297], [4.07, 5.345, 9.248], [1.948, 4.107, 9.68], [4.696, 2.97, 10.481], [10.581, 3.314, 5.874], [0.019, 6.248, 11.078], [3.678, 5.11, 3.631], [4.611, 7.531, 2.343], [7.118, 1.93, 6.203], [0.006, 10.172, 1.863], [0.113, 7.484, 2.079], [9.287, 9.458, 5.838], [4.879, 5.0, 0.914], [9.391, 6.394, 1.528], [10.769, 10.751, 10.577], [3.786, 9.411, 5.432], [3.661, 8.535, 10.778], [9.912, 0.708, 2.196], [0.562, 4.892, 7.655], [3.828, 1.386, 1.891], [1.044, 8.845, 6.32], [5.143, 10.523, 0.517], [7.473, 7.704, 6.501], [4.965, 10.565, 3.127], [2.653, 3.317, 0.571], [1.248, 8.83, 11.383], [3.34, 4.535, 6.846], [6.347, 5.671, 3.265], [5.317, 10.352, 9.398], [2.923, 9.559, 8.091], [2.463, 7.797, 4.009], [8.423, 7.51, 4.088], [5.495, 5.901, 6.087], [0.98, 1.322, 2.241], [9.294, 1.478, 7.068], [6.903, 10.691, 6.35], [10.425, 3.625, 9.905], [6.756, 1.189, 2.867], [8.625, 10.983, 8.487], [0.995, 10.431, 4.086], [7.965, 4.896, 5.374], [8.989, 6.081, 10.335], [2.671, 6.114, 0.014], [9.999, 0.272, 4.696], [2.887, 6.899, 6.682], [8.893, 4.216, 7.635], [7.893, 8.416, 9.434], [10.598, 6.819, 6.493], [6.612, 0.991, 9.114], [0.437, 1.915, 8.012], [10.415, 8.754, 8.465], [6.86, 5.658, 8.627], [5.086, 7.864, 8.351], [6.237, 1.124, 0.239], [0.647, 1.305, 4.973], [2.534, 11.434, 0.023], [7.966, 10.486, 11.067], [0.801, 1.827, 10.991], [10.411, 5.45, 4.097], [6.001, 8.322, 4.477], [2.777, 9.425, 2.168], [1.815, 7.073, 9.103], [5.749, 3.249, 7.866], [11.225, 10.928, 6.965], [9.982, 8.539, 11.435], [8.747, 2.567, 4.129], [7.519, 3.328, 10.206], [7.916, 10.53, 3.671]]}}, "run_times": ["melt and quench on the learned potential PET-MAD-S 1.6 (with VASP's single points, to correct its pressure), 6 runs (97 to 104 atoms): 6,763 to 8,861 s each on 4 vCPUs (AMD EPYC).", "r²SCAN+rVV10 relaxation in VASP, 6 runs (97 to 104 atoms): 615 to 2,993 s each on 16 vCPUs (AMD EPYC).", "r²SCAN response to a field in VASP, 4 runs (97 to 104 atoms): 2,530 to 6,513 s each on 16 vCPUs (AMD EPYC, Intel Xeon).", "r²SCAN+rVV10 force constants in VASP, 4 runs (97 to 104 atoms): 837 to 2,164 s each on 16 vCPUs (AMD EPYC, Intel Xeon).", "r²SCAN+rVV10 elastic constants in VASP, 6 runs (97 to 104 atoms): 2,265 to 4,432 s each on 16 vCPUs (AMD EPYC, Intel Xeon).", "HSE06 levels in VASP, 4 runs (97 to 104 atoms): 294 to 443 s each on 16 vCPUs (AMD EPYC, Intel Xeon).", "r²SCAN optical spectrum in VASP, 4 runs (97 to 104 atoms): 956 to 1,664 s each on 16 vCPUs (AMD EPYC, Intel Xeon).", "r²SCAN response to a field in VASP (again, by damped steps, as the Born charges had missed their sum rule), 3 runs (97 to 104 atoms): 2,854 to 9,408 s each on 16 vCPUs (AMD EPYC, Intel Xeon)."]}